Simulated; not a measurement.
{"formula": "BaAsSe3", "space_group": "Pna2_1", "property": "band gap", "method": {"name": "HSE06, without phonons or spin–orbit coupling", "program": "dft", "known_error": "In our tests HSE06 closed several narrow gaps, of up to 0.3 eV, and an optical one of 0.75 eV. A zero can also be false where the real crystal has a lower symmetry."}, "notes": ["The calculation keeps the crystal's symmetry, so it could miss a gap that needs orbitals or charges to order, or atoms to pair."], "values": {"band_gap_eV": 0.0}, "structure": {"cell": {"a": 8.829, "b": 6.957, "c": 9.608}, "sites": [["Ba", "4a", 0.0899, 0.0527, 0], ["As", "4a", 0.0956, 0.5443, 0.2261], ["Se", "4a", 0.0224, 0.4355, 0.4971], ["Se", "4a", 0.1982, 0.8396, 0.2887], ["Se", "4a", 0.2059, 0.8255, 0.7147]], "relaxed_in": "r²SCAN+rVV10", "starting_structure": "a calculated one from the Alexandria database"}, "ground_state": {"method": "r²SCAN+rVV10", "program": "dft", "energy_above_hull_meV_per_atom": 95, "band_gap_eV": 0.0, "magnetic_order": "none"}, "notes_on_the_results": {"notes": ["The valence and conduction bands overlap, by at least 0.09 eV.", "The remaining notes are on the crystal's structure and ground state.", "Another structure of this formula, one built by analogy with a form of BaPSe₃, in space group P2_1/c, lies 85 meV per atom below the crystal."]}, "run_times": {"this_property": ["HSE06 single point with band energies (20 atoms, 36 k-points, bands at 13 k-points): 1.9 min on 32 vCPUs (Intel Xeon)."]}}